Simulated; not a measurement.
{"formula": "SrCaCuSi3", "space_group": "Fmmm", "property": "surface energy and work function", "of": {"face": "(1 1 1)", "termination": "2 Si, with SrCa at 0.44 Å beneath it as cut"}, "method": {"name": "r²SCAN on a slab", "program": "dft", "known_error": "In our r²SCAN tests, work functions were 0.2 eV too low on average and up to 0.7 (37 faces of 16 crystals), and five elements' mean surface energies within 21% of measurement; compounds' are untested."}, "notes": ["The surface stress is rough: in our test on one face of a metal, it went from 0.8 to 1.9 N/m with the mesh and the thickness.", "The slab is bare and stoichiometric. A learned potential (PET-OMat) chose its cut and starting positions, from which r²SCAN relaxed it. A reconstruction may have been missed, and no other thickness was tried."], "caution": "Some of these results are doubtful; see the notes after them.", "values": {"surface_energy_J_per_m2": 1.07, "work_function_eV": 3.73, "tensile_surface_stress_averaged_over_directions_N_per_m": 0.7, "outer_atoms_move_out_from_slab_middle_A": {"Si": -0.17}}, "structure": {"cell": {"a": 8.13, "b": 9.037, "c": 14.002}, "sites": [["Sr", "8h", 0, 0.2467, 0], ["Ca", "8f", 0.25, 0.25, 0.25], ["Cu", "8i", 0, 0, 0.3329], ["Si", "8i", 0, 0, 0.17], ["Si", "16n", 0.2474, 0, 0.4147]], "relaxed_in": "r²SCAN", "starting_structure": "a calculated one from the Open Quantum Materials Database", "slab": {"atoms": 24, "thickness_A": 11.1, "surface_cell": {"a": 6.08, "b": 8.1, "gamma": 109.6}}}, "ground_state": {"method": "r²SCAN", "program": "dft", "energy_above_hull_meV_per_atom": 4, "magnetic_order": "none"}, "notes_on_the_results": {"notes": ["Those differ slightly, which adds to the error of any difference between the runs, and can by itself fail a check.", "The cut breaks 12.9 Sr–Si (3.26 Å), 8.6 Ca–Si (3.23 to 3.24 Å), 4.3 Ca–Cu (3.25 Å) and 4.3 Si–Si (2.37 Å) bonds per nm², for the two new faces together.", "Another cut of this face gives 0.97 J/m²."]}, "run_times": {"this_property": ["The learned potential PET-OMat, first guess at the structure, which DFT may not use (12 atoms): 8 s on 4 vCPUs (AMD EPYC).", "The learned potential PET-OMat, screening and relaxations of candidate slabs, 3 runs (at most 112 atoms): from 30 s (1 face) to 2.8 min (13 faces) on 16 vCPUs, summing to 4.3 min.", "r²SCAN relaxation in a fixed cell, 6 runs (cell with vacuum): from 29 s (24 atoms, 30 k-points, 6 steps) to 77 s (24 atoms, 30 k-points, 7 steps) on 16 vCPUs, summing to 4.4 min.", "r²SCAN single point, 9 runs: from 19 s (24 atoms, 63 k-points, cell with vacuum) to 85 s (24 atoms, 420 k-points) on 16 vCPUs, summing to 7.6 min.", "r²SCAN single point (36 atoms, 49 k-points, cell with vacuum): 2.4 min on 16 vCPUs (Intel Xeon).", "Together these used 5.0 vCPU-hours.", "These runs were for 6 cuts of its faces together."]}}